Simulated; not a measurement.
{"formula": "Ba4Sr3Ca2", "space_group": "C2/m", "property": "magnetic moments under pressure", "method": {"name": "r²SCAN, from cells of slightly less and more volume with the shape and atoms relaxed, at 0 K", "program": "dft", "known_error": "In our tests of r²SCAN on three strongly magnetic metals, the net moment's fall with pressure was within 12% of the measured one in two of them, but three times too small in YFe₂, and in 29 crystals whose d ln m/d ln V was 1 or more, another meta-GGA found no magnetic order in half, and typically differed by a factor of two in the rest."}, "caution": "Some of these results are doubtful; see the notes after them.", "values": {"log_moment_slope_with_log_volume": null, "hydrostatic_bulk_modulus_GPa": null}, "structure": {"cell": {"a": 19.986, "b": 6.874, "c": 7.958, "beta": 110.36}, "sites": [["Ba", "4i", 0.218, 0, 0.0943], ["Ba", "4i", 0.3328, 0, 0.6571], ["Sr", "2a", 0, 0, 0], ["Sr", "4i", 0.4439, 0, 0.2272], ["Ca", "4i", 0.1037, 0, 0.5476]], "relaxed_in": "r²SCAN", "starting_structure": "a calculated one from the Alexandria database"}, "ground_state": {"method": "r²SCAN", "program": "dft", "energy_above_hull_meV_per_atom": 27, "magnetic_order": "ferrimagnetic"}, "notes_on_the_results": {"notes": ["Under pressure the cell's shape doesn't follow smoothly, so the numbers that follow may be far off, and don't count as results. With 2% less and more volume (steps of 0.02 in ln V), and the shape and atoms relaxed, in the same magnetic order, the pressure changes by +0.23 and −0.10 GPa, which is a bulk modulus of 8.0 GPa. Each 1% of volume changes a by 0.40%, b by 0.24% and c by 0.36%, and the angles too. The integral of the spin density's size, which is 0.49 μB per atom, changes by −0.04% when squeezed and by +9.96% when stretched, but some spins turn over, so no slope is given.", "Its elastic constants didn't settle whether the structure is mechanically stable, and these results are for it with its symmetry kept.", "The remaining notes are on the crystal's structure and ground state.", "DFT often gives a metal weak moments that the real one lacks, so this one's may not be real."]}, "run_times": {"this_property": ["r²SCAN relaxation in a fixed cell, 9 runs (9 atoms, 200 k-points, spin-polarised): from 85 s (2 steps) to 6.5 min (5 steps) on 16 vCPUs, summing to 32 min."]}}